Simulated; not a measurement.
{"formula": "CrAl5", "space_group": "P6_322", "property": "Bader charges", "method": {"name": "r²SCAN, with Bader's analysis of the density", "program": "our DFT code", "known_error": "In our tests on over 100 crystals, our DFT code's and VASP's mean charges of an element differed by 0.01 e in the median, and by about 0.3 e at most, in perchlorates, where our DFT code's match a calculation with all the electrons."}, "notes": ["Sites are numbered by element in the order of the structure's list, and are given only where an element's atoms differ by 0.05 e or more.", "A range is over the atoms of one site, which the magnetic order or its distortion makes unlike.", "A Bader charge is not an oxidation state: in a salt it's usually smaller, and in an alloy it also counts how the atoms share the space.", "Our own script averages the atoms' charges, and gives any maximum of the density on a bond between two like atoms of a non-metal or metalloid to those atoms.", "Electrons between the atoms, as in an electride, count as an atom's unless the density has a maximum there.", "The remaining notes are on the crystal's structure and ground state.", "r²SCAN puts the magnetic metals Cr, Fe and Co too low in energy beside many of their compounds, so one that has been made can seem unstable, most of all where that element is among its competing phases.", "r²SCAN can give a metal moments that are too large, or that the real one lacks, and can choose the wrong order."], "caution": "The crystal's structure or ground state is in some doubt; see the notes after the results.", "structure": {"cell": {"a": 4.83, "c": 8.849}, "sites": [["Cr", "2c", "1/3", "2/3", 0.25], ["Al", "2b", 0, 0, 0.25], ["Al", "2d", "1/3", "2/3", 0.75], ["Al", "6g", 0.6602, 0, 0]], "relaxed_in": "r²SCAN", "starting_structure": "a guess, made by putting other elements into another crystal's structure, and relaxing or resizing it with learned potentials"}, "values": {"mean_charges_e": {"Cr": -0.26, "Al": 0.05}, "charges_of_unlike_sites_e": {"Al1": 0.41, "Al2": 0.15, "Al3": {"from": -0.12, "to": -0.06}}, "mean_basin_volumes_Å3": {"Cr": 15.6, "Al": 14.8}}, "ground_state": {"method": "r²SCAN", "program": "our DFT code", "energy_above_hull_meV_per_atom": 46, "magnetic_order": "antiferromagnetic"}, "notes_on_the_results": {"notes": ["The remaining notes are on the crystal's structure and ground state.", "In its magnetic order, a distortion strains the crystal by up to 0.8% and shifts atoms by up to 0.02 Å, which is averaged out in the structure that is given."]}, "run_times": {"this_property": ["Our DFT code, r²SCAN single point with Bader charges (24 atoms, 324 k-points, spin-polarised): 67 s on 16 vCPUs (AMD EPYC)."]}}